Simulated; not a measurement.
{"formula": "MgZrIr2", "space_group": "P4/mmm", "property": "Bader charges", "method": {"name": "r²SCAN, with Bader's analysis of the density", "program": "our DFT code", "known_error": "In our tests on over 100 crystals, our DFT code's and VASP's mean charges of an element differed by 0.01 e in the median, and by about 0.3 e at most, in perchlorates, where our DFT code's match a calculation with all the electrons."}, "notes": ["A Bader charge is not an oxidation state: in a salt it's usually smaller, and in an alloy it also counts how the atoms share the space.", "Our own script averages the atoms' charges, and gives any maximum of the density on a bond between two like atoms of a non-metal or metalloid to those atoms.", "Electrons between the atoms, as in an electride, count as an atom's unless the density has a maximum there.", "The values leave out spin–orbit coupling."], "values": {"mean_charges_e": {"Mg": 1.62, "Zr": 1.79, "Ir": -1.71}, "mean_basin_volumes_Å3": {"Mg": 5.1, "Zr": 11.7, "Ir": 24.3}}, "structure": {"cell": {"a": 3.248, "c": 6.203}, "sites": [["Mg", "1a", 0, 0, 0], ["Zr", "1b", 0, 0, 0.5], ["Ir", "2h", 0.5, 0.5, 0.2475]], "relaxed_in": "r²SCAN", "starting_structure": "a calculated one from the Open Quantum Materials Database"}, "ground_state": {"method": "r²SCAN", "program": "our DFT code", "energy_above_hull_meV_per_atom": 42, "magnetic_order": "none"}, "notes_on_the_results": {"notes": ["The remaining notes are on the crystal's structure and ground state.", "The crystal lies 42 meV per atom above another structure of this formula, one from the Materials Project in space group Fm-3m."]}, "run_times": {"this_property": ["Our DFT code, r²SCAN single point with Bader charges (4 atoms, 3,150 k-points): 18 s on 4 vCPUs (Intel Xeon)."]}}